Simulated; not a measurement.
{"subject": "cubic SrTiO₃ with W on 12.5% of the Ti sites (2.1×10²¹ cm⁻³)", "series": ["Dopants on 12.5% of the Ti sites of cubic SrTiO₃ (2.1×10²¹ cm⁻³)", "W on Ti in cubic SrTiO₃"], "host": {"name": "cubic SrTiO₃", "space_group": "Pm-3m", "conventional_vectors_ang": {"a": [3.907, 0.0, 0.0], "b": [0.0, 3.907, 0.0], "c": [0.0, 0.0, 3.907]}, "about": "Its lattice was relaxed beforehand in our DFT code, with r²SCAN. It's kept cubic, as at room temperature, though its octahedra would turn at 0 K.", "conduction_edge_at": "Γ", "valence_edge_at": "R"}, "cell": {"about": "One neutral dopant in a periodic cell with the undoped lattice, so the dopants form an ordered array, all of them substitutional, with no pairs, clusters or compensating defects. It doesn't show whether so much can be dissolved, or how much of it would be active in a real sample. In particular, one neutral dopant can't form a negative DX centre by taking another's electron.", "formula": "Sr8Ti7O24W", "nearest_dopants_apart_ang": 7.8, "vectors_ang": [[7.813, 0.0, 0.0], [0.0, 7.813, 0.0], [0.0, 0.0, 7.813]]}, "structure": {"method": "r²SCAN in VASP 6.6.1 (our patched build), on a k-mesh of 4×4×4, shifted off Γ, with our own optimiser. PBEsol first relaxed 6 starts with no symmetry in a cell of 80 atoms: the dopant on its site, with its neighbours moved out or in, with a bond broken in either of two ways, and shaken. r²SCAN then relaxed the lowest few there, each with the symmetry that it nearly had, and the best once more with no symmetry and a bond stretched. That search was repeated in a cell of 40 atoms, where free electrons cost more, and its best form, if new, was tried too. The lowest, and up to five others that might be lower at this concentration, were then relaxed in this cell. A form with less symmetry is taken only if it's lower by about 0.03 eV. In r²SCAN, a dopant whose valence differs from the replaced atom's began with a moment, and unless one is given lost it, or was lower without it. A hybrid's own relaxation, which wasn't run, might trap a carrier that this leaves free. On a k-mesh of 6×6×6, shifted off Γ, the best form's forces were large, so it was relaxed again there.", "known_error": "The search can miss a lower form for a dopant with two or more spare electrons. ", "site": "Ti site, beside 6 O", "point_group": "m-3m", "keeps_the_site's_symmetry": true, "dopant's_move_ang": 0.0, "bonds_ang": ["O 1.934", "O 1.934", "O 1.934", "O 1.934", "O 1.934", "O 1.934"], "the_replaced_atom's_bonds_ang": ["O 1.953", "O 1.953", "O 1.953", "O 1.953", "O 1.953", "O 1.953"], "atoms_near_the_dopant_ang": ["W 0.000 0.000 0.000", "O -1.934 0.000 0.000", "O 0.000 -1.934 0.000", "O 0.000 0.000 -1.934", "O 0.000 0.000 1.934", "O 0.000 1.934 0.000", "O 1.934 0.000 0.000", "Sr -1.988 -1.988 -1.988", "Sr -1.988 -1.988 1.988", "Sr -1.988 1.988 -1.988", "Sr -1.988 1.988 1.988", "Sr 1.988 -1.988 -1.988", "Sr 1.988 -1.988 1.988", "Sr 1.988 1.988 -1.988", "Sr 1.988 1.988 1.988"]}, "lattice_strain": {"method": "r²SCAN in VASP 6.6.1 (our patched build): the doped cell's stress, less the undoped cell's and corrected for the plane waves' cutoff and the forces left on its atoms, over the host's stiffness. This is the strain that would free the cell, to first order, averaged over the dopant's orientations. It includes the free carriers' own effect. The bands below are at the undoped lattice, and the gap's further change is the undoped host's under this strain, in r²SCAN.", "known_error": "Against measured lattices, for 17 dopants in Si, Ge, diamond, GaAs, GaSb and two oxides, the median error in the strain over the dopants' density was 0.25 Å³, or 9%, with every sign right, which passed our check. In those oxides, Nb's in SrTiO₃ was 1% too large, and Sn's in In₂O₃ 37% too small. It has no layered host.", "mean_linear_strain_percent": 0.32, "linear_strain_over_the_dopants'_density_ang3": 1.53, "gap's_further_change_eV": -0.022}, "bands": {"method": "Each method is a self-consistent run in VASP 6.6.1 (our patched build) on the structure above, with a Gaussian smearing of 0.08 eV and no spin–orbit coupling. Our own script unfolds its orbitals by projecting them on the host's Bloch states. A doped cell's band edge is where most of the weight of the host's edge state has gone, so the dopant's own states may lie in the gap beyond it. Where the dopant splits degenerate states, an edge or valley is the mean of those that fold onto one k-point of the cell. Changes are from the same cell with no dopant, and an edge's own shift is against the mean potential at the cores of the host's atoms beyond the dopant's neighbours. A share on an atom is that of the weight within all the atoms' spheres. Carriers count as free where over half of their orbital (or 35%, if that gives a whole number of them) lies on the host's few states nearest the edge, or nearly all on its nearest dozen, and the edge itself holds some. Two filled orbitals that share one such state evenly count as one. The plane waves reach 430 eV, with the PAW files O_GW, Sr_sv, Ti_sv and W_sv. The undoped host's Fermi surface for that many carriers comes from fine k-meshes of its primitive cell, in the same method, at 0 K, and gives the rigid bands' values. The unfolded band's shift and slope at 2 pairs of k-points then give the values with the dopant, and those with the same carriers in a uniform background in its place. Those points lie away from the array's Bragg planes, on HSE06's surface for the nearest of 0.5, 1, 2 or 3 carriers in the cell. An ordered array also slows an orbital just by mixing in the host's states that it folds nearby, as a random alloy wouldn't. So the slope is divided by that which the same mixture of up to 14 of the nearest would have in the rigid bands. The Fermi level and the edges keep the array's repulsion between those states, except among nearly level ones, whose mean is taken. The optical mass is ne²/ε₀ωp², with ωp unscreened, so a measured plasma edge lies lower by about √ε∞. It has no enhancement by phonons. None of these functionals has the carriers' dynamical screening, which narrows a real doped crystal's gap, and only the hybrid has part of their exchange. The array folds host states near the conduction edge onto each other, and the dopant's self-consistent potential mixes them. The scattering potential is the root-mean-square matrix element between those that first become nearly level, about 0.09 eV from the edge and 0.80 Å⁻¹ apart, times the cell's volume. Where a second band is nearly level at the same wavevector, the mean includes the element with it too, which may be zero by symmetry. In the Born approximation the rate of scattering between them goes as its square. It isn't a mobility, and says nothing of scattering between other states. It's left out where the dopant mixes them strongly with further levels. Levels are from the doped cell's valence edge, and their ranges are over the k-points that were run. The dopant's own are the states with over a quarter of their weight on it, within the energies that were looked at.", "known_error": "The masses missed our check against measured plasma energies: for 10 pairs of host and dopant, HSE06's median error was 32%, and the meta-GGAs' 19 to 34%. In HSE06, Mo in In₂O₃ got no mass, and counts as a miss. P in Ge was within 1%, Sn in In₂O₃ about 10% too light, C in GaAs 45% too heavy, and Nb in SrTiO₃ 65% too light. Two labs' masses for Al in ZnO themselves differ by a factor of 1.8. The rise of the absorption edge, or of the Fermi level over the valence edge, missed our check: for 10 donors in oxides and GaN, HSE06's was always above the measured one, by a median of 0.24 eV, or 82%, and the meta-GGAs' by 0.23 to 0.29 eV. It had the right order in 39 of the 41 pairs of one lab's samples that differ by over 0.05 eV. The gap's narrowing by carriers missed our check: for Si in β-Ga₂O₃ and Zn in GaAs, HSE06 gave only about 12% of that inferred from measurements, and the meta-GGAs about 5%. In our tests on F in ZnO and Al in Si, a cutoff of 620 eV with finer grids moved the meta-GGAs' change of gap, Fermi level and mass by at most 1%. For Al in 54 atoms of Si, a finer k-mesh moved HSE06's by 3%, 1% and under 1%. The array's shape matters. For 147 dopants in two shapes of cell, scaled to one concentration, r²SCAN's change of gap differed by a median of 0.012 eV (28% of it), and for one in ten by over 0.04 eV, or more than its own size. Between two shapes of cell, for 120 donors and acceptors in r²SCAN, the dopant's effect on the Fermi level differed by a median of 0.006 eV (2% of its depth), and for one in ten by over 0.04 eV (9%). Its effect on the mass differed by under 4% of the mass for nine in ten. ", "HSE06, a screened hybrid": {"k_mesh": "3×3×3, through Γ", "spin": "It was started with a moment, and the array's moments are all parallel. An edge's level is the two spins' mean.", "outcome": "Each dopant gives 2 free electrons to the host's conduction band, or 4.2×10²¹ cm⁻³.", "moment_bohr_magnetons": {"in_the_dopant's_sphere": 0.53, "in_its_neighbours'": -0.04}, "undoped_gap_eV": 3.307, "gap_change_eV": -0.136, "conduction_edge": {"shift_eV": -0.355, "weight_kept_percent": 60, "on_the_dopant_percent": 27.0, "split_in_the_majority_spin_between": [{"shift_eV": -0.692, "weight_percent": 60}, {"shift_eV": 0.149, "weight_percent": 38}], "minority_spin_over_majority_eV": 0.674}, "valence_edge": {"shift_eV": -0.219, "weight_kept_percent": 99, "on_the_dopant_percent": 0.0, "split_in_the_minority_spin_between": [{"shift_eV": -0.369, "weight_percent": 27}, {"shift_eV": -0.17, "weight_percent": 72}], "minority_spin_over_majority_eV": -0.01}, "free_electrons": {"undoped_in_a_uniform_background": {"gap_change_eV": 0.256, "fermi_level_above_the_conduction_edge_eV": 0.397, "optical_mass_in_electron_masses": 0.76, "unscreened_plasma_energy_eV": 2.76}, "undoped_with_rigid_bands": {"fermi_level_above_the_conduction_edge_eV": 0.378, "optical_mass_in_electron_masses": 0.791, "unscreened_plasma_energy_eV": 2.7, "states_at_the_fermi_level_per_eV_cm3": 1.6e+22}}, "scattering_potential_for_electrons_eV_ang3": 140.0, "dopant's_own_levels": [{"shell": "d", "lies": "in the conduction band", "spin": "majority", "mean_eV": 3.51, "range_eV": [3.48, 3.53], "filled_percent": 97, "on_the_dopant_percent": 36}, {"shell": "d", "lies": "in the conduction band", "spin": "majority", "mean_eV": 3.9, "range_eV": [3.88, 3.92], "filled_percent": 0, "on_the_dopant_percent": 44}], "energies_looked_at_eV": [-1.1, 6.4], "notes": ["We couldn't follow the unfolded band at the sampled k-points, where the dopant mixes strongly with it or another band crosses it, so it's given no Fermi level or mass."]}, "r²SCAN, a meta-GGA": {"k_mesh": "6×6×6, shifted off Γ", "spin": "It was started with a moment, and lost it.", "outcome": "Each dopant gives 2 free electrons to the host's conduction band, or 4.2×10²¹ cm⁻³.", "undoped_gap_eV": 2.279, "gap_change_eV": 0.053, "conduction_edge": {"shift_eV": -0.184, "weight_kept_percent": 70, "on_the_dopant_percent": 29.0, "split_between": [{"shift_eV": -0.184, "weight_percent": 70}, {"shift_eV": 0.223, "weight_percent": 28}]}, "valence_edge": {"shift_eV": -0.237, "weight_kept_percent": 99, "on_the_dopant_percent": 0.0, "split_between": [{"shift_eV": -0.416, "weight_percent": 33}, {"shift_eV": -0.147, "weight_percent": 66}]}, "free_electrons": {"with_the_dopant": {"fermi_level_above_the_conduction_edge_eV": 0.472, "fermi_level_above_the_valence_edge_eV": 2.804, "optical_mass_in_electron_masses": 0.836, "unscreened_plasma_energy_eV": 2.63}, "undoped_in_a_uniform_background": {"gap_change_eV": 0.352, "fermi_level_above_the_conduction_edge_eV": 0.346, "optical_mass_in_electron_masses": 0.857, "unscreened_plasma_energy_eV": 2.6}, "undoped_with_rigid_bands": {"fermi_level_above_the_conduction_edge_eV": 0.347, "optical_mass_in_electron_masses": 0.858, "unscreened_plasma_energy_eV": 2.6, "states_at_the_fermi_level_per_eV_cm3": 1.7e+22}, "rigid_bands'_change_with_spin_orbit_coupling": {"fermi_level's_depth_eV": 0.009, "optical_mass_percent": 0}}, "band_at_the_fermi_surface": {"slope_over_the_undoped_band's": 1.03, "at_each_pair_of_k_points": [1.02, 1.03], "with_only_the_seven_nearest_put_down_to_the_array": 1.03, "with_the_array's_own_slowing": 1.03, "weight_kept_percent": 94, "on_the_dopant_percent": 21.0, "mostly_in_its_shell": "d", "on_the_replaced_atom_when_undoped_percent": 12.0}, "scattering_potential_for_electrons_eV_ang3": 87.0, "dopant's_own_levels": [{"shell": "d", "lies": "in the conduction band", "mean_eV": 3.1, "range_eV": [2.69, 3.52], "filled_percent": 22, "on_the_dopant_percent": 38}], "energies_looked_at_eV": [-0.9, 5.2], "notes": ["The dopant's effect on the Fermi level's depth is uncertain. Against the uniform background it's +0.13 eV by the sampled k-points, but +0.07 eV by the two cells' own k-meshes, of a depth of 0.47 eV.", "It may also have a state with a moment, as another method does. Their energies weren't compared."]}, "LAK, a meta-GGA made for gaps and bonding": {"k_mesh": "6×6×6, shifted off Γ", "outcome": "Each dopant gives 2 free electrons to the host's conduction band, or 4.2×10²¹ cm⁻³.", "undoped_gap_eV": 2.488, "gap_change_eV": 0.064, "conduction_edge": {"shift_eV": -0.177, "weight_kept_percent": 70, "on_the_dopant_percent": 29.0, "split_between": [{"shift_eV": -0.189, "weight_percent": 70}, {"shift_eV": 0.222, "weight_percent": 28}]}, "valence_edge": {"shift_eV": -0.241, "weight_kept_percent": 99, "on_the_dopant_percent": 0.0, "split_between": [{"shift_eV": -0.421, "weight_percent": 33}, {"shift_eV": -0.152, "weight_percent": 66}]}, "free_electrons": {"with_the_dopant": {"fermi_level_above_the_conduction_edge_eV": 0.459, "fermi_level_above_the_valence_edge_eV": 3.01, "optical_mass_in_electron_masses": 0.868, "unscreened_plasma_energy_eV": 2.58}, "undoped_in_a_uniform_background": {"gap_change_eV": 0.36, "fermi_level_above_the_conduction_edge_eV": 0.336, "optical_mass_in_electron_masses": 0.886, "unscreened_plasma_energy_eV": 2.55}, "undoped_with_rigid_bands": {"fermi_level_above_the_conduction_edge_eV": 0.335, "optical_mass_in_electron_masses": 0.889, "unscreened_plasma_energy_eV": 2.55, "states_at_the_fermi_level_per_eV_cm3": 1.8e+22}}, "band_at_the_fermi_surface": {"slope_over_the_undoped_band's": 1.02, "at_each_pair_of_k_points": [1.02, 1.02], "with_only_the_seven_nearest_put_down_to_the_array": 1.02, "with_the_array's_own_slowing": 1.02, "weight_kept_percent": 94, "on_the_dopant_percent": 21.0, "mostly_in_its_shell": "d", "on_the_replaced_atom_when_undoped_percent": 12.0}, "scattering_potential_for_electrons_eV_ang3": 86.0, "dopant's_own_levels": [{"shell": "d", "lies": "in the conduction band", "mean_eV": 3.28, "range_eV": [2.89, 3.7], "filled_percent": 23, "on_the_dopant_percent": 39}], "energies_looked_at_eV": [-1.1, 5.3], "notes": ["The dopant's effect on the Fermi level's depth is uncertain. Against the uniform background it's +0.12 eV by the sampled k-points, but +0.07 eV by the two cells' own k-meshes, of a depth of 0.46 eV.", "It may also have a state with a moment, as another method does. Their energies weren't compared."]}, "no_result": {"TASK": "The electrons didn't reach self-consistency in TASK."}}, "run_times": ["PBEsol relaxation of a doped cell in VASP, 6 runs (80 atoms): 422 to 1,134 s each on 16 vCPUs (AMD EPYC, Intel Xeon).", "r²SCAN relaxation of a doped cell in VASP, 5 runs (40 to 80 atoms): 541 to 6,686 s each on 32 vCPUs (AMD EPYC, Intel Xeon).", "PBEsol relaxation of a doped cell in VASP, 6 runs (40 atoms): 267 to 744 s each on 8 vCPUs (AMD EPYC, Intel Xeon).", "r²SCAN relaxation of a doped cell in VASP, 3 runs (40 atoms): 650 to 1,155 s each on 16 vCPUs (AMD EPYC, Intel Xeon).", "r²SCAN stress of the doped cell in VASP, 2 runs (40 atoms): 798 to 887 s each on 16 vCPUs (AMD EPYC, Intel Xeon).", "r²SCAN stress of the undoped cell in VASP (40 atoms): 393 s on 16 vCPUs (AMD EPYC).", "r²SCAN bands of the doped cell in VASP (40 atoms): 553 s on 16 vCPUs (Intel Xeon).", "r²SCAN bands of the undoped cell in VASP (40 atoms): 211 s on 16 vCPUs (Intel Xeon).", "r²SCAN bands of the undoped cell with carriers in a uniform background in VASP (40 atoms): 229 s on 16 vCPUs (Intel Xeon).", "the doped cell's bands in VASP, with no result: 2,793 s on 16 vCPUs (Intel Xeon).", "the doped cell's bands in VASP, with no result: 3,143 s on 32 vCPUs (AMD EPYC).", "LAK bands of the doped cell in VASP (40 atoms): 436 s on 16 vCPUs (Intel Xeon).", "LAK bands of the undoped cell in VASP (40 atoms): 390 s on 16 vCPUs (Intel Xeon).", "LAK bands of the undoped cell with carriers in a uniform background in VASP (40 atoms): 203 s on 16 vCPUs (Intel Xeon).", "HSE06 bands of the doped cell in VASP (40 atoms): 4,039 s on 32 vCPUs (AMD EPYC).", "HSE06 bands of the undoped cell in VASP (40 atoms): 2,687 s on 32 vCPUs (AMD EPYC).", "HSE06 bands of the undoped cell with carriers in a uniform background in VASP (40 atoms): 3,409 s on 32 vCPUs (Intel Xeon)."]}